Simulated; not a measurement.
{"formula": "PaBr4", "space_group": "I4_1/amd", "property": "refractive index and optical absorption", "method": {"name": "r²SCAN+rVV10 by independent particles, moved to HSE06's gap, without excitons, local fields, phonons or spin–orbit coupling", "program": "dft", "known_error": "We have no test on magnets, and in our tests on 54 other crystals with direct gaps over 1.2 eV, it missed the refractive index measured below the gap by 3% on average."}, "notes": ["Spin–orbit coupling, which is left out, splits a partly filled f shell, and may change the gap and this spectrum markedly.", "The onsets share the error of HSE06's gap. We have no test on such magnets, and in our tests on four magnetic dioxides of actinides HSE06 missed the measured gap by 0.3 eV on average.", "Coordinates of k are in the reciprocal axes of the conventional cell.", "The remaining notes are on the crystal's structure and ground state.", "Few compounds of Pa have been made, so a missing competing phase is likelier than usual.", "A partly filled 5f shell has several states in r²SCAN, and a calculation can end in one that is up to 0.1 eV per atom above the lowest, with another gap and another ranking of the magnetic orders.", "r²SCAN puts the filled 5f levels of protactinium too high and the empty ones too low, so the real gap may be much wider than r²SCAN's, as it was by 1.5 to 2 eV in our tests of three dioxides.", "With spin–orbit coupling a gap in r²SCAN+rVV10 is usually too narrow, so it needn't be nearer the real one than the gap without.", "r²SCAN+rVV10 can choose the wrong magnetic order, or give one to a crystal that really has none."], "caution": "Some of these results are doubtful; see the notes after them.", "structure": {"origin_choice": 2, "cell": {"a": 8.846, "c": 7.978}, "sites": [["Pa", "4a", 0, 0.75, 0.125], ["Br", "16h", 0, 0.0621, 0.2012]], "relaxed_in": "r²SCAN+rVV10", "starting_structure": "a measured one from the Crystallography Open Database"}, "values": {"refractive_index_at_long_wavelengths": 2.0, "electronic_permittivity": 4.01, "refractive_index_at_589_nm": 2.05, "refractive_index_at_589_nm_by_polarisation": {"across c": 2.07, "along c": 2.01}, "birefringence_at_long_wavelengths": 0.059, "birefringence_at_589_nm": 0.067, "abbe_number": 27, "onset_of_direct_absorption_at_1_per_μm_eV": 3.56, "onset_above_band_gap_eV": 0.54, "onset_of_direct_absorption_at_10_per_μm_eV": 4.94, "direct_absorption_at_589_nm_per_μm": 0, "efficiency_of_an_ideal_solar_cell_0.5_μm_thick_by_direct_absorption_percent": 1.4}, "ground_state": {"method": "r²SCAN+rVV10", "program": "dft", "energy_above_hull_meV_per_atom": 0, "magnetic_order": "antiferromagnetic"}, "notes_on_the_results": {"notes": ["Every transition is moved up by 2.16 eV, which makes the least direct gap 3.04 eV, as in HSE06. That is also its band gap, to within 0.02 eV.", "The transition across r²SCAN+rVV10's least direct gap, at a point near k = (0, 0, 0.67), is forbidden or nearly so: its Kane energy 2|p|²/m is under 0.01 eV. No transition at that point up to 3.0 eV higher has a mean Kane energy of 1 eV.", "Direct absorption that is under 1 per μm, but can still matter in a thick piece, begins at the least direct gap of 3.04 eV.", "Some polarisation reaches 1 per μm at 3.35 eV, but from 3.38 to 3.55 eV none does, and only at 3.91 eV do they all. By axis, it is first reached at 3.35 eV across c and 3.91 eV along c. In between, the strongest absorption falls back to 0.00 per μm, at 3.47 eV.", "Up to 10 eV, the mean ε₂, smoothed, has peaks of 0.20 at 3.7 eV, 4.0 at 5.9 eV and 5.5 at 9.0 eV.", "Sunlight (AM1.5G) offers 1.7 mA/cm² above the band gap of 3.02 eV, of which a film 500 nm thick on a mirror, with no reflection at its front, absorbs 0.6. With only the radiative loss of a perfect absorber with that gap, a film's efficiency would be 1.4%. That is as uncertain as the absorption near the edge.", "The shift exceeds the gap that it corrects, so the strength of the absorption near the edge is uncertain. Where that absorption is strong, the index is uncertain too, even at long wavelengths. In a magnet one shift for all transitions is crude, and those within an ion's own shell, which colour many such crystals, are missing. With Pa, spin–orbit coupling could lower the edge by anything from almost nothing to about 1.2 eV, depending on which states form it. If p, d or f levels of Pa form a band edge, spin–orbit coupling mixes them, which can brighten a weak or forbidden transition, though not one that parity forbids, and can shrink the spread between polarisations. r²SCAN+rVV10 misplaces the f levels of Pa, so the transitions from or to them are unreliable.", "A weaker band lies below the main absorption, and the onset at 1 per μm may be either's.", "The remaining notes are on the crystal's structure and ground state.", "The ground state's moments on protactinium are the spins alone, without the orbital moments that spin–orbit coupling brings. The real moments on protactinium, and their order, may be quite different, or they may vanish."]}, "run_times": {"this_property": ["HSE06 single point with band energies, 2 runs (10 atoms, 3×3×3 k-mesh, bands at 5 k-points, spin-polarised): 1.9 to 2.1 min each on 16 vCPUs (AMD EPYC).", "PBEsol+U single point, 2 runs (10 atoms, 2×2×2 k-mesh, spin-polarised): 9 s each on 4 vCPUs (AMD EPYC).", "PBEsol+U search for the lowest filling of the orbitals (10 atoms, 2×2×2 k-mesh, spin-polarised, light settings): 97 s on 4 vCPUs (AMD EPYC).", "r²SCAN+rVV10 single point with independent-particle optics, 2 runs (10 atoms, 5×5×5 k-mesh, spin-polarised): 94 s (1 k-point for the optics, 41 empty bands) and 12 min (79 empty bands) on 4 vCPUs (AMD EPYC).", "Together these used 2.1 vCPU-hours."]}}